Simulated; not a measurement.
{"formula": "Cu2GeSe3", "space_group": "Cmc2_1", "property": "effective masses", "method": {"name": "r²SCAN without spin–orbit coupling or phonons, as the bare bands' conductivity masses, averaged over each edge's carriers at 300 K", "program": "The DFT code and BoltzTraP2 26.3.1"}, "notes": ["A carrier's mass is the harmonic mean over directions.", "The distance to the next band is the least at one k-point, among the states within 0.1 eV of the edge.", "A density-of-states mass gives the effective density of states at 300 K, and can lie under the conductivity mass where a band isn't parabolic.", "The remaining notes are on the crystal's structure and ground state.", "r²SCAN puts Cu's and Ag's filled d levels too high, so such a compound's gap is typically 0.6 to 1.1 eV too narrow, and can close."], "caution": "Some of these results are doubtful; see the notes after them.", "values": {"electron_mass_mₑ": 0.071, "electron_masses_by_direction_mₑ": {"along c": 0.05, "along b": 0.09, "along a": 0.092}, "electron_density_of_states_mass_mₑ": 0.062, "effective_density_of_conduction_states_at_300_K_per_cm3": 3.9e+17, "conduction_bottom_at": "Γ", "distance_to_the_next_conduction_band_eV": 0.55, "hole_mass_mₑ": 1.2, "hole_masses_by_direction_mₑ": {"along c": 0.86, "along b": 0.99, "along a": 2.3}, "hole_density_of_states_mass_mₑ": 1.8, "effective_density_of_valence_states_at_300_K_per_cm3": 5.8e+19, "valence_top_at": "Γ", "distance_to_the_next_valence_band_eV": 0.01}, "measured": ["Measured on Cu2GeSe3 (Imm2): hole mass 0.4 m_e."], "structure": {"cell": {"a": 11.727, "b": 6.79, "c": 6.499}, "sites": [["Cu", "8b", 0.1657, 0.1648, 0], ["Ge", "4a", 0, 0.3266, 0.4778], ["Se", "4a", 0, 0.328, 0.8629], ["Se", "8b", 0.1687, 0.167, 0.3691]], "relaxed_in": "r²SCAN", "starting_structure": "a calculated one from the Open Quantum Materials Database"}, "ground_state": {"method": "r²SCAN", "program": "dft", "energy_above_hull_meV_per_atom": 23, "magnetic_order": "none"}, "notes_on_the_results": {"notes": ["The gap of these bands, 0.15 eV, is well under HSE06's with spin–orbit coupling, 0.70, so a light band's mass is probably too light.", "The remaining notes are on the crystal's structure and ground state.", "Another structure of this formula, a measured one (COD 2108771) in space group Cc, lies 11 meV per atom below the crystal."], "on_the_method": {"known_error": "These bands' gap is far from HSE06's, which our tests don't cover, and a light band's mass can then be off by a factor of two or more."}}, "run_times": {"this_property": ["r²SCAN single point with band energies, 2 runs (12 atoms, 96 k-points): 15 s (bands at 1 k-point) and 83 s (bands at 45 k-points) on 4 vCPUs (AMD EPYC).", "r²SCAN single point with band energies, 5 runs (12 atoms, 96 k-points): from 13 s (bands at 157 k-points) to 53 s (bands at 320 k-points) on 16 vCPUs, summing to 2.1 min.", "BoltzTraP2, band interpolation and Boltzmann transport (12 atoms, 6 bands, 629 irreducible k-points): 18 s on 4 vCPUs (AMD EPYC).", "Together these used 42 vCPU-minutes."]}}